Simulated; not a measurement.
{"formula": "CuCd2GaTe4", "space_group": "I-42m", "property": "surface energy and band edges", "of": {"face": "(1 0 1)", "termination": "half a plane of Cu, with Te at 0.75 Å beneath it as cut"}, "method": {"name": "r²SCAN+rVV10 on a slab, with HSE06 for the band edges that are marked so", "program": "dft", "known_error": "In our tests on ten faces, ionisation energies were on average 0.4 eV off in HSE06 and 0.8 in r²SCAN, and up to 1.1 and 1.7 too low (MgO), and seven faces' affinities 0.3 and 0.4 eV off on average, and up to 0.9 and 1.2; the surface energy is untested."}, "notes": ["The cut leaves half of one plane on each side, and a face that ends in a whole plane can have very different values.", "The cut breaks 4.6 Cd–Te (2.80 Å) and 4.6 Cu–Te (2.59 Å) bonds per nm², for the two new faces together.", "The slab is bare and stoichiometric. A learned potential (PET-OMat) chose its cut and starting positions, from which r²SCAN+rVV10 relaxed it, with its middle held. A reconstruction may have been missed.", "The remaining notes are on the crystal's structure and ground state.", "r²SCAN+rVV10 puts Cu's and Ag's filled d levels too high, so such a compound's gap is typically 0.6 to 1.1 eV too narrow, and can close.", "With spin–orbit coupling a gap in r²SCAN+rVV10 is usually too narrow, so it needn't be nearer the real one than the gap without."], "caution": "Some of these results are doubtful; see the notes after them.", "structure": {"cell": {"a": 6.217, "c": 12.656}, "sites": [["Cu", "2a", 0, 0, 0], ["Cd", "4d", 0, 0.5, 0.25], ["Ga", "2b", 0, 0, 0.5], ["Te", "8i", 0.246, 0.246, 0.1125]], "relaxed_in": "r²SCAN+rVV10", "starting_structure": "a calculated one from the Materials Project", "slab": {"atoms": 64, "thickness_A": 22.3, "surface_cell": {"a": 6.22, "b": 14.1, "gamma": 90.0}}}, "values": {"surface_energy_J_per_m2": 0.49, "ionisation_energy_eV": 5.03, "electron_affinity_eV": 4.23, "ionisation_energy_hse06_eV": 5.34, "electron_affinity_hse06_eV": 4.0, "gap_at_face_eV": 0.8, "tensile_surface_stress_averaged_over_directions_N_per_m": 0.0, "outer_atoms_move_out_from_slab_middle_A": {"Cu": -1.18}}, "ground_state": {"method": "r²SCAN+rVV10", "program": "dft", "energy_above_hull_meV_per_atom": 24, "magnetic_order": "none"}, "notes_on_the_results": {"notes": ["Relaxing moves Cu atoms by up to 1.3 Å, so the values are of a face that has rearranged, and may no longer end as it was cut.", "The values leave out spin–orbit coupling, which takes the crystal's gap from 0.80 to 0.58 eV, and can move both band edges."]}, "run_times": {"this_property": ["The learned potential PET-OMat, first guess at the structure, which DFT may not use (8 atoms): 10 s on 4 vCPUs (AMD EPYC).", "The learned potential PET-OMat, screening and relaxations of candidate slabs, 3 runs (at most 128 atoms): from 50 s (1 face) to 3.6 min (13 faces) on 16 vCPUs (AMD EPYC), summing to 5.3 min.", "r²SCAN+rVV10 single point (40 atoms, 16 k-points, cell with vacuum): 4 s on one H100 GPU.", "r²SCAN+rVV10 single point, 8 runs: from 10 s (8 atoms, 128 k-points) to 2.7 min (24 atoms, 16 k-points, cell with vacuum) on 4 vCPUs, summing to 9.6 min.", "r²SCAN+rVV10 single point, 4 runs (cell with vacuum): from 26 s (24 atoms, 25 k-points) to 1.9 min (64 atoms, 10 k-points) on 16 vCPUs (AMD EPYC), summing to 4.5 min.", "r²SCAN+rVV10 relaxation in a fixed cell, 2 runs (9 k-points, cell with vacuum): 5 s (24 atoms, 5 steps) and 6 s (40 atoms, 6 steps) on one H100 GPU.", "r²SCAN+rVV10 relaxation in a fixed cell, 4 runs (cell with vacuum): from 13 s (16 atoms, 16 k-points, 5 steps) to 4.4 min (64 atoms, 8 k-points, 6 steps) on 16 vCPUs (AMD EPYC), summing to 6.8 min.", "r²SCAN+rVV10 single point with band energies, 2 runs: 12 s (8 atoms, 75 k-points, bands at 1 k-point) and 4.3 min (40 atoms, 16 k-points, bands at 13 k-points, cell with vacuum) on 4 vCPUs.", "r²SCAN+rVV10 single point with band energies, 2 runs (cell with vacuum): 41 s (24 atoms, 25 k-points, bands at 16 k-points) and 3.8 min (64 atoms, 10 k-points, bands at 14 k-points) on 16 vCPUs (AMD EPYC).", "HSE06 single point with band energies (8 atoms, 75 k-points, bands at 1 k-point): 24 s on 16 vCPUs (AMD EPYC 9R45).", "HSE06 single point, 2 runs (9 k-points, cell with vacuum): 5.2 min (16 atoms) and 11 min (24 atoms) on 16 vCPUs.", "HSE06 single point (48 atoms, 6 k-points, cell with vacuum): 4.7 h on 32 vCPUs (AMD EPYC).", "Together these used 162 vCPU-hours and 15 s of an H100.", "These runs were for 3 cuts of its faces together."]}}